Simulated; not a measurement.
{"formula": "SrY2O4", "space_group": "Cmcm", "property": "infrared spectrum", "method": {"name": "r²SCAN, from the harmonic vibrations at Γ and the Born charges", "program": "dft", "known_error": "In our tests of r²SCAN on 200 measured infrared and Raman lines of 41 crystals, half of the frequencies were within 1.6% and nine in ten within 7%, soft ones worst, but no intensity was compared with a measurement."}, "notes": ["By symmetry, the optical modes are 6Ag + 4B1g + 2B2g + 6B3g, seen in Raman spectra alone; 7B1u + 7B2u + 4B3u, seen in infrared spectra alone; and 3Au, seen in neither.", "Only a few kinds of bond are examined in naming a mode's motion, so it may also stretch others.", "The lines are at their harmonic, transverse frequencies. Stability away from Γ wasn't calculated. Intensities are areas, averaged over directions and for a mole of the formula as it's written. A relative one has the largest as 100, and is null where symmetry forbids the line. Brackets give the direction of the field that is absorbed. Only the main shares of the kinetic energy are given.", "The remaining notes are on the crystal's structure and ground state.", "The gap in r²SCAN is typically 20 to 30% too narrow, by our tests."], "structure": {"cell": {"a": 3.363, "b": 11.15, "c": 11.096}, "sites": [["Sr", "4c", 0, 0.1128, 0.25], ["Y", "8f", 0, 0.3669, 0.0727], ["O", "4a", 0, 0, 0], ["O", "4c", 0, 0.4545, 0.25], ["O", "8f", 0, 0.2645, 0.6087]], "relaxed_in": "r²SCAN", "starting_structure": "a calculated one from the Alexandria database"}, "values": {"infrared_active_lines": 18, "strongest_line_cm-1": 252, "its_intensity_km_per_mol": 1825, "total_intensity_km_per_mol": 5775, "highest_polar_longitudinal_frequency_cm-1": 615, "lines": [{"frequency_cm-1": 53, "symmetry": "Au", "relative_intensity": null, "raman_active": false, "kinetic_energy": "Y 85%, O 15%"}, {"frequency_cm-1": 68, "symmetry": "B1u (∥ c)", "relative_intensity": 3, "raman_active": false, "kinetic_energy": "Y 51%, O 31%, Sr 18%"}, {"frequency_cm-1": 90, "symmetry": "B1g", "relative_intensity": null, "raman_active": true, "kinetic_energy": "Sr 89%"}, {"frequency_cm-1": 102, "symmetry": "B3u (∥ a)", "relative_intensity": 0, "raman_active": false, "kinetic_energy": "Sr 64%, Y 31%"}, {"frequency_cm-1": 116, "symmetry": "B2g", "relative_intensity": null, "raman_active": true, "kinetic_energy": "Y 98%"}, {"frequency_cm-1": 118, "symmetry": "B1g", "relative_intensity": null, "raman_active": true, "kinetic_energy": "Y 95%"}, {"frequency_cm-1": 127, "symmetry": "Ag", "relative_intensity": null, "raman_active": true, "kinetic_energy": "Sr 79%, Y 16%"}, {"frequency_cm-1": 137, "symmetry": "B3g", "relative_intensity": null, "raman_active": true, "kinetic_energy": "Sr 92%"}, {"frequency_cm-1": 139, "symmetry": "B1u (∥ c)", "relative_intensity": 6, "raman_active": false, "kinetic_energy": "Sr 46%, Y 38%, O 16%"}, {"frequency_cm-1": 154, "symmetry": "B2u (∥ b)", "relative_intensity": 3, "raman_active": false, "kinetic_energy": "Y 62%, O 31%"}, {"frequency_cm-1": 173, "symmetry": "B3g", "relative_intensity": null, "raman_active": true, "kinetic_energy": "Y 87%"}, {"frequency_cm-1": 175, "symmetry": "B2u (∥ b)", "relative_intensity": 4, "raman_active": false, "kinetic_energy": "Sr 55%, Y 27%, O 18%"}, {"frequency_cm-1": 224, "symmetry": "Ag", "relative_intensity": null, "raman_active": true, "kinetic_energy": "Y 98%"}, {"frequency_cm-1": 252, "symmetry": "B3u (∥ a)", "relative_intensity": 100, "raman_active": false, "kinetic_energy": "O 82%", "motion": "stretches Y–O"}, {"frequency_cm-1": 254, "symmetry": "B1u (∥ c)", "relative_intensity": 3, "raman_active": false, "kinetic_energy": "O 68%, Y 26%"}, {"frequency_cm-1": 261, "symmetry": "B3g", "relative_intensity": null, "raman_active": true, "kinetic_energy": "Y 91%"}, {"frequency_cm-1": 265, "symmetry": "Au", "relative_intensity": null, "raman_active": false, "kinetic_energy": "O 86%", "motion": "stretches Y–O"}, {"frequency_cm-1": 273, "symmetry": "B2u (∥ b)", "relative_intensity": 24, "raman_active": false, "kinetic_energy": "O 66%, Y 25%"}, {"frequency_cm-1": 277, "symmetry": "Ag", "relative_intensity": null, "raman_active": true, "kinetic_energy": "Y 56%, O 23%, Sr 21%"}, {"frequency_cm-1": 279, "symmetry": "B1g", "relative_intensity": null, "raman_active": true, "kinetic_energy": "O 93%"}, {"frequency_cm-1": 295, "symmetry": "B3u (∥ a)", "relative_intensity": 8, "raman_active": false, "kinetic_energy": "O 96%"}, {"frequency_cm-1": 298, "symmetry": "B2u (∥ b)", "relative_intensity": 74, "raman_active": false, "kinetic_energy": "O 88%", "motion": "stretches Y–O"}, {"frequency_cm-1": 316, "symmetry": "B1u (∥ c)", "relative_intensity": 43, "raman_active": false, "kinetic_energy": "O 88%", "motion": "stretches Y–O"}, {"frequency_cm-1": 327, "symmetry": "B1u (∥ c)", "relative_intensity": 23, "raman_active": false, "kinetic_energy": "O 80%, Y 18%", "motion": "stretches Y–O"}, {"frequency_cm-1": 353, "symmetry": "Au", "relative_intensity": null, "raman_active": false, "kinetic_energy": "O 99%", "motion": "stretches Y–O"}, {"frequency_cm-1": 356, "symmetry": "B3u (∥ a)", "relative_intensity": 5, "raman_active": false, "kinetic_energy": "O 99%", "motion": "stretches Y–O"}, {"frequency_cm-1": 361, "symmetry": "Ag", "relative_intensity": null, "raman_active": true, "kinetic_energy": "O 72%, Y 28%", "motion": "stretches Y–O"}, {"frequency_cm-1": 363, "symmetry": "B2g", "relative_intensity": null, "raman_active": true, "kinetic_energy": "O 98%", "motion": "stretches Y–O"}, {"frequency_cm-1": 367, "symmetry": "B1g", "relative_intensity": null, "raman_active": true, "kinetic_energy": "O 98%", "motion": "stretches Y–O"}, {"frequency_cm-1": 367, "symmetry": "B3g", "relative_intensity": null, "raman_active": true, "kinetic_energy": "O 92%", "motion": "stretches Y–O"}, {"frequency_cm-1": 388, "symmetry": "B2u (∥ b)", "relative_intensity": 2, "raman_active": false, "kinetic_energy": "O 99%", "motion": "stretches Y–O"}, {"frequency_cm-1": 392, "symmetry": "B3g", "relative_intensity": null, "raman_active": true, "kinetic_energy": "O 99%", "motion": "stretches Y–O"}, {"frequency_cm-1": 410, "symmetry": "Ag", "relative_intensity": null, "raman_active": true, "kinetic_energy": "O 99%", "motion": "stretches Y–O"}, {"frequency_cm-1": 431, "symmetry": "B1u (∥ c)", "relative_intensity": 14, "raman_active": false, "kinetic_energy": "O 98%", "motion": "stretches Y–O"}, {"frequency_cm-1": 477, "symmetry": "Ag", "relative_intensity": null, "raman_active": true, "kinetic_energy": "O 98%"}, {"frequency_cm-1": 503, "symmetry": "B2u (∥ b)", "relative_intensity": 0, "raman_active": false, "kinetic_energy": "O 86%"}, {"frequency_cm-1": 540, "symmetry": "B2u (∥ b)", "relative_intensity": 0, "raman_active": false, "kinetic_energy": "O 92%", "motion": "stretches Y–O"}, {"frequency_cm-1": 556, "symmetry": "B1u (∥ c)", "relative_intensity": 5, "raman_active": false, "kinetic_energy": "O 100%", "motion": "stretches Y–O"}, {"frequency_cm-1": 601, "symmetry": "B3g", "relative_intensity": null, "raman_active": true, "kinetic_energy": "O 93%", "motion": "stretches Y–O"}]}, "ground_state": {"method": "r²SCAN", "program": "dft", "energy_above_hull_meV_per_atom": 32, "magnetic_order": "none"}, "notes_on_the_results": {"notes": ["The Born charges, as means over directions and each element's atoms, are 2.48 for Sr, 3.72 for Y and −2.48 for O. A line's dipole needn't follow from the mean Born charges, since their principal values run from −3.22 to −1.64 for O.", "The remaining notes are on the crystal's structure and ground state.", "The crystal lies 32 meV per atom above another structure of this formula, a measured one (COD 2002282) in space group Pnma."]}, "run_times": {"this_property": ["r²SCAN DFPT Γ-point phonons, permittivity and Born charges with their ground state (14 atoms, 48 k-points, further k-points of its own for the field's response): 28 s on 16 vCPUs (AMD EPYC)."]}}